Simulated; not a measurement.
{"formula": "BaAg2CrS4", "space_group": "I-42m", "property": "magnetocrystalline anisotropy and orbital moments", "method": {"name": "r²SCAN with spin–orbit coupling, in the projected form, by second variation", "program": "dft", "known_error": "Our tests hardly cover such a crystal, and so don't give its error. r²SCAN has no unique form for spins that can tilt. On 60 random magnets with small cells, in the DFT code but with older PAW data and coarser k-meshes, the spin–orbit part in its multicollinear form, which we trust less, differed from the projected form's by a median of 21%, and had the other sign for 6. In the projected form, second variation came within 10% of self-consistent runs for 56 of the 58 of those that had both."}, "notes": ["In the calculated order, spins are opposed in all of the Cr–Cr pairs at 6.29 Å and in none at 6.75 Å. The real crystal's pattern can be another.", "The anisotropy is for 0 K, and includes the dipolar energy. We haven't tested the orbital moments against measurements.", "The remaining notes are on the crystal's structure and ground state.", "r²SCAN can choose the wrong magnetic order, or give one to a crystal that really has none."], "caution": "Some of these results are doubtful; see the notes after them.", "structure": {"cell": {"a": 6.753, "c": 8.192}, "sites": [["Ag", "4d", 0, 0.5, 0.25], ["Ba", "2a", 0, 0, 0], ["Cr", "2b", 0, 0, 0.5], ["S", "8i", 0.1876, 0.1876, 0.3462]], "relaxed_in": "r²SCAN", "starting_structure": "a calculated one from the Alexandria database"}, "values": {"anisotropy_constant_MJ_per_m3": 0.045, "anisotropy_energy_meV_per_magnetic_atom": 0.052, "easy_axis": "c", "direction_is_clear_of_the_known_error": null, "orbital_moments_μB": {"spins along c": {"Cr": -0.022}, "spins along a": {"Cr": -0.018}}}, "ground_state": {"method": "r²SCAN", "program": "dft", "energy_above_hull_meV_per_atom": 76, "magnetic_order": "antiferromagnetic"}, "notes_on_the_results": {"notes": ["These values may be far off, even in sign, since it is an insulator whose Cr has 2 of one spin's d orbitals, and none of the other's, over 80% full.", "Spin–orbit coupling is added to the collinear state by second variation. In r²SCAN the spin moments within atomic spheres are Cr ±1.84, S ±0.03 μB. Without spin–orbit coupling, and on a rough k-mesh, the gap is about 0.5 eV.", "The easy axis comes out as c. Spins at right angles to it, along a, cost 0.052 meV per magnetic atom more, so K = 0.045 MJ/m³, to within about 0.001 from the k-points and their smearing. In our tests on insulators semilocal functionals have missed by as much as this K, so which direction is easiest is in some doubt.", "In meV per magnetic atom, the energy along a less that along c is made of +0.054 from spin–orbit coupling in second variation and −0.002 from the dipolar fields between the atoms (without a sample's shape). Half the change in each element's spin–orbit energy is Ag +0.017, Ba +0.002, Cr +0.031, S +0.004. That splits what two elements cause together equally between them, and would add up to the first part if second order were exact.", "Orbital moments are means over a site's atoms, projected on orthogonalised (Löwdin) atomic orbitals, in second variation, and positive where parallel to the atom's spin.", "The dipolar part is summed over the spin density of the run without spin–orbit coupling. It leaves out each atom's field on itself, taking an atom to be all the points that lie nearest to it.", "In its projected form, r²SCAN sees the spin density only along the direction that is being tested, so a tilt of the spins away from that direction has no exchange field.", "The finest k-mesh has 432 points, with a smearing of 0.05 eV. The directions are compared by their free energies at that smearing. The PAW data and the cutoff, of 528 eV, are the defaults of the DFT code.", "The remaining notes are on the crystal's structure and ground state.", "Without a U, the gap in r²SCAN of a compound with moments on an open d shell can be several times too narrow."]}, "run_times": {"this_property": ["r²SCAN single point (16 atoms, 54 k-points, spin-polarised): 27 s on 4 vCPUs (Intel Xeon).", "NumPy and SciPy, dipolar sum over the spin density: 17 s on 4 vCPUs (Intel Xeon).", "r²SCAN single point with force-theorem magnetic anisotropy, continued from the converged state (16 atoms, 54 k-points, 432-point k-mesh for the non-self-consistent bands, spin-polarised): 3.7 min on 4 vCPUs (Intel Xeon).", "Together these used 18 vCPU-minutes."]}}